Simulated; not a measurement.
{"formula": "RbCoMnCl6", "space_group": "P1", "property": "band gap", "method": {"name": "HSE06, without phonons or spin–orbit coupling", "program": "dft", "known_error": "In our tests on 44 magnetic insulators of 3d metals, HSE06 missed the measured gap, mostly an edge of absorption, by 0.7 eV on average, and was usually too wide."}, "notes": ["Whether the gap is direct is judged in the zone of the magnetic cell, which is twice as large as the crystal's primitive cell and folds its bands.", "The remaining notes are on the crystal's structure and ground state.", "r²SCAN+U+rVV10 can choose the wrong magnetic order, or give one to a crystal that really has none."], "caution": "The crystal's structure or ground state is in some doubt; see the notes after the results.", "values": {"band_gap_eV": 1.81, "gap_type": "direct", "least_direct_gap_eV": 1.81, "sizes_of_the_largest_moments_within_atomic_spheres_μB": {"Mn": 3.76, "Co": 2.67}}, "structure": {"cell": {"a": 6.189, "b": 6.175, "c": 7.291, "alpha": 91.13, "beta": 88.47, "gamma": 62.84}, "sites": [["Rb", "1a", 0, 0, 0], ["Co", "1a", 0.3338, 0.3255, 0.5023], ["Mn", "1a", 0.676, 0.6736, 0.4989], ["Cl", "1a", 0.0089, 0.3805, 0.7062], ["Cl", "1a", 0.3745, 1.0098, 0.2948], ["Cl", "1a", 0.3819, 0.6457, 0.6855], ["Cl", "1a", 0.6443, 0.3811, 0.3135], ["Cl", "1a", 0.6467, 1.0044, 0.6777], ["Cl", "1a", 1.0043, 0.6396, 0.3192]], "relaxed_in": "r²SCAN+U+rVV10 (U = 2.3 eV on Co and 1.7 eV on Mn)", "starting_structure": "a calculated one from the Alexandria database"}, "ground_state": {"method": "r²SCAN+U+rVV10", "program": "dft", "energy_above_hull_meV_per_atom": 55, "band_gap_eV": 0.76, "magnetic_order": "antiferromagnetic"}, "notes_on_the_results": {"notes": ["The remaining notes are on the crystal's structure and ground state.", "The crystal's relaxation moved far from the starting structure.", "The crystal's structure is within 0.1 Å of space group C2."]}, "run_times": {"this_property": ["HSE06 single point with band energies (18 atoms, 18 k-points, bands at 6 k-points, spin-polarised): 1.9 min on 16 vCPUs (Intel Xeon)."]}}